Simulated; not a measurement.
{"formula": "NaSrBr2Cl", "space_group": "Cmcm", "property": "band gap", "method": {"name": "HSE06, without phonons or spin–orbit coupling, but for the values that name the coupling", "program": "dft"}, "values": {"band_gap_eV": 5.67, "gap_type": "direct", "valence_top_at": "Γ", "conduction_bottom_at": "Γ", "least_direct_gap_eV": 5.67, "band_gap_with_spin_orbit_eV": 5.6}, "structure": {"cell": {"a": 4.208, "b": 13.551, "c": 9.689}, "sites": [["Na", "4a", 0, 0, 0], ["Sr", "4c", 0, 0.2623, 0.25], ["Br", "8f", 0, 0.3545, 0.5637], ["Cl", "4c", 0, 0.9095, 0.25]], "relaxed_in": "r²SCAN+rVV10", "starting_structure": "a calculated one from the Alexandria database"}, "ground_state": {"method": "r²SCAN+rVV10", "program": "dft", "energy_above_hull_meV_per_atom": 24, "band_gap_eV": 5.14, "magnetic_order": "none"}, "notes_on_the_results": {"notes": ["The gap with spin–orbit coupling is HSE06's, less the 0.07 eV that the coupling takes from the gap in r²SCAN on this structure."], "on_the_method": {"known_error": "In our tests on ten ionic halides to which it gave 4 to 6 eV, HSE06 was 1.1 to 2.6 eV narrower than the measured band gap."}}, "run_times": {"this_property": ["HSE06 single point with band energies (10 atoms, 24 k-points, bands at 4 k-points): 10 s on 16 vCPUs (AMD EPYC).", "r²SCAN single point, 2 runs (10 atoms): 12 s (144 k-points) and 14 s (48 k-points) on 4 vCPUs (Intel Xeon).", "r²SCAN single point with band energies, 3 runs (10 atoms, 48 k-points): from 10 s (bands at 9 k-points) to 29 s (bands at 62 k-points) on 4 vCPUs (Intel Xeon), summing to 53 s.", "r²SCAN+SOC single point with band energies (10 atoms, 48 k-points, with a search for the band edges over many further k-points): 5 s on 16 vCPUs (AMD EPYC).", "Together these used 9.3 vCPU-minutes.", "Of these, the runs added for a study of the band edges with spin–orbit coupling (methods run: r²SCAN, r²SCAN+SOC) used 6.6 vCPU-minutes.", "A calculation may also rest on runs that weren't added for it."]}}